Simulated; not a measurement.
{"formula": "Gd3Zn11", "space_group": "Immm", "property": "surface energy and work function", "of": {"face": "(0 1 1)", "termination": "half a plane of Zn, with Zn at 0.58 Å and Zn at 1.34 Å beneath it as cut"}, "method": {"name": "r²SCAN on a slab", "program": "dft", "known_error": "In our r²SCAN tests on four faces of Fe and Ni, work functions were 0.25 to 1.0 eV too low, and Fe's mean surface energy matched measurement; other magnets' are untested."}, "notes": ["The slab was started in the crystal's magnetic order, and no other was tried at the face.", "The surface stress is rough: in our test on one face of a metal, it went from 0.8 to 1.9 N/m with the mesh and the thickness.", "The moments are sizes, for each element's outermost atoms, however deep those lie. Each is within a sphere whose radius is about 0.4 of its atom's shortest bond, so a change in that bond at the face changes the value by that alone.", "The cut leaves half of one plane on each side, and a face that ends in a whole plane can have very different values.", "The cut breaks 29.4 Gd–Zn (3.03 to 3.43 Å) and 20.6 Zn–Zn (2.61 to 3.26 Å) bonds per nm², for the two new faces together.", "The slab is bare and stoichiometric. A learned potential (PET-OMat, with Tb for Gd) chose its cut and starting positions, from which r²SCAN relaxed it. A reconstruction may have been missed, and no other thickness was tried.", "The remaining notes are on the crystal's structure and ground state.", "r²SCAN can choose the wrong magnetic order in a metal."], "values": {"surface_energy_J_per_m2": 1.23, "work_function_eV": 3.96, "tensile_surface_stress_averaged_over_directions_N_per_m": 0.7, "outer_atoms_move_out_from_slab_middle_A": {"Zn": -0.34}, "moment_within_spheres_of_topmost_atoms_μB": {"Gd": 7.23}, "their_moment_within_spheres_in_the_crystal_μB": {"Gd": 7.15}}, "structure": {"cell": {"a": 4.35, "b": 8.845, "c": 12.878}, "sites": [["Gd", "2a", 0, 0, 0], ["Gd", "4i", 0, 0, 0.2945], ["Zn", "2d", 0.5, 0, 0.5], ["Zn", "4h", 0, 0.1843, 0.5], ["Zn", "8l", 0, 0.2829, 0.1376], ["Zn", "8l", 0, 0.359, 0.3416]], "relaxed_in": "r²SCAN", "starting_structure": "a measured one from the Crystallography Open Database", "slab": {"atoms": 56, "thickness_A": 14.6, "surface_cell": {"a": 8.11, "b": 8.7, "gamma": 105.6}}}, "ground_state": {"method": "r²SCAN", "program": "dft", "energy_above_hull_meV_per_atom": 0, "magnetic_order": "ferromagnetic"}, "notes_on_the_results": {"notes": ["Another cut of this face gives 1.23 J/m², as the mean of its two sides."]}, "run_times": {"this_property": ["The learned potential PET-OMat, first guess at the structure, which DFT may not use (14 atoms): 8 s on 4 vCPUs (AMD EPYC).", "The learned potential PET-OMat, screening and relaxations of candidate slabs, 4 runs (at most 96 atoms): from 50 s (1 face) to 5.5 min (13 faces) on 16 vCPUs (AMD EPYC), summing to 9.2 min.", "r²SCAN relaxation in a fixed cell, 4 runs (spin-polarised, cell with vacuum): from 36 s (28 atoms, 45 k-points, 4 steps) to 7.2 min (56 atoms, 25 k-points, 6 steps) on 16 vCPUs, summing to 14 min.", "r²SCAN single point, 8 runs (spin-polarised): from 52 s (28 atoms, 91 k-points, cell with vacuum) to 4.4 min (56 atoms, 49 k-points, cell with vacuum) on 16 vCPUs, summing to 22 min.", "Together these used 12 vCPU-hours.", "These runs were for 4 cuts of its faces together."]}}